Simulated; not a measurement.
{"formula": "K2Ce2PuSe6", "space_group": "C2/m", "property": "band gap", "method": {"name": "HSE06, without phonons or spin–orbit coupling", "program": "dft", "known_error": "We have no test on such magnets, and in our tests on four magnetic dioxides of actinides HSE06 missed the measured gap by 0.3 eV on average."}, "notes": ["Whether the gap is direct is judged in the zone of the magnetic cell, which is twice as large as the crystal's primitive cell and folds its bands.", "HSE06 with spin–orbit coupling isn't set up here for magnets.", "Spin–orbit coupling, which is left out, splits a partly filled f shell, and may change this gap markedly.", "The remaining notes are on the crystal's structure and ground state.", "r²SCAN leaves the 4f electron of trivalent Ce at the Fermi level, which can make an insulator a metal. A partly filled 4f shell has several states in r²SCAN, and a calculation can end in one that is up to 0.1 eV per atom above the lowest.", "A partly filled 5f shell has several states in r²SCAN, and a calculation can end in one that is up to 0.1 eV per atom above the lowest, with another gap and another ranking of the magnetic orders.", "r²SCAN+rVV10 can give a metal moments that are too large, or that the real one lacks, and can choose the wrong order."], "caution": "The crystal's structure or ground state is in some doubt; see the notes after the results.", "structure": {"cell": {"a": 7.397, "b": 12.827, "c": 7.981, "beta": 108.07}, "sites": [["K", "4g", 0, 0.1675, 0], ["Ce", "4h", 0, 0.334, 0.5], ["Pu", "2c", 0, 0, 0.5], ["Se", "4i", 0.2591, 0, 0.2941], ["Se", "8j", 0.2327, 0.1661, 0.7055]], "relaxed_in": "r²SCAN+rVV10", "starting_structure": "a calculated one from the Alexandria database"}, "values": {"band_gap_eV": 1.26, "gap_type": "direct", "least_direct_gap_eV": 1.26, "band_gap_with_spin_orbit_eV": null}, "ground_state": {"method": "r²SCAN+rVV10", "program": "dft", "energy_above_hull_meV_per_atom": 38, "band_gap_eV": 0.0, "band_gap_with_spin_orbit_eV": 0.0, "magnetic_order": "antiferromagnetic", "kind_of_order_is_decided_in_this_method": false}, "notes_on_the_results": {"notes": ["The structure was relaxed as a metal's, since r²SCAN+rVV10 leaves it no gap.", "The remaining notes are on the crystal's structure and ground state.", "The ground state's moments on plutonium are the spins alone, without the orbital moments that spin–orbit coupling brings. The real moments on plutonium, and their order, may be quite different, or they may vanish.", "The magnetic order is undecided, since the lowest states are too close to rank with confidence.", "In its magnetic order, a distortion strains the crystal by up to 0.4% and shifts atoms by up to 0.01 Å, which is averaged out in the structure that is given.", "The ground state's Fermi level lies less than 0.1 eV below a gap of about 0.5 eV, with 2 holes between them for every 22 atoms. r²SCAN puts the filled 5f levels of plutonium too high and the empty ones too low, which can close a gap."]}, "run_times": {"this_property": ["HSE06 single point with band energies (22 atoms, 12 k-points, bands at 8 k-points, spin-polarised): 67 min on 32 vCPUs (Intel Xeon).", "PBEsol+U single point, 2 runs (22 atoms, 4 k-points, spin-polarised): 26 s to 7.4 min each on 4 vCPUs (AMD EPYC).", "PBEsol+U search for the lowest filling of the orbitals (22 atoms, 4 k-points, spin-polarised, light settings): 7.8 min on 4 vCPUs (AMD EPYC).", "HSE06 single point with band energies, with its SCF unconverged, 2 runs (22 atoms, 12 k-points, bands at 8 k-points, spin-polarised): 3.3 to 7.2 min each on 32 vCPUs (AMD EPYC).", "Together these used 42 vCPU-hours."]}}